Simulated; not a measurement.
{"formula": "Ca2Ag3AuGa4", "space_group": "P-4m2", "property": "Mössbauer parameters", "of": {"nucleus": "197Au"}, "method": {"name": "r²SCAN", "program": "dft", "known_error": "Those of linear gold(I) were 11 to 38% too small, and those of square-planar gold(III) up to 1.9 mm/s off, most of all where the measured one is near zero."}, "notes": ["Spin–orbit coupling is left out, which can move the gradients at and beside Au. In our tests it moved some heavy elements' by next to nothing, and Bi's in Bi₂Se₃ by over half.", "The line was fitted to shifts from −1.47 to +2.45 mm/s, so one outside that range may be further off."], "values": {"sites": {"Au": {"isomer_shift_mm_per_s": null, "quadrupole_splitting_mm_per_s": 0.21, "Vzz_1e21_V_per_m2": 1.95, "asymmetry": 0, "Vzz_axis": "along c"}}}, "structure": {"cell": {"a": 4.309, "c": 11.016}, "sites": [["Ca", "2g", 0, 0.5, 0.2485], ["Ag", "1a", 0, 0, 0], ["Ag", "2g", 0, 0.5, 0.6384], ["Au", "1b", 0.5, 0.5, 0], ["Ga", "1c", 0.5, 0.5, 0.5], ["Ga", "1d", 0, 0, 0.5], ["Ga", "2g", 0, 0.5, 0.8681]], "relaxed_in": "r²SCAN", "starting_structure": "a calculated one from the Alexandria database"}, "ground_state": {"method": "r²SCAN", "program": "dft", "energy_above_hull_meV_per_atom": 85, "magnetic_order": "none"}, "notes_on_the_results": {"notes": ["The parameters are for atoms at rest. Velocities are for the γ ray of 77.3 keV. The splitting has the sign of eQVzz, for the ground level's tabulated quadrupole moment Q of +547 mb (Stone, IAEA, INDC(NDS)-0833, 2021).", "At Au the isomer shift comes out as +3.69 mm/s.", "At Au, a coarser mesh of k-points changes the quadrupole splitting by 0.01 mm/s.", "By Löwdin's projections in the DFT code, Au's d orbitals hold 9.60 electrons, and dxy + dx²−y² − (dxz + dyz)/2 − dz² is 0.00, with z along the axis of Vzz. These counts move charge from anions to cations, so they compare only between sites with like neighbours, and to about 0.03 electron. A positive imbalance makes Vzz more positive, but uneven p orbitals, which aren't counted, often outweigh it.", "The isomer shift is against a source in Pt, from the density at the nucleus by a straight line that is fitted to the measured shifts of 12 sites. It misses those by nearly a fifth of their range, so the shift isn't given as a value."]}, "run_times": {"this_property": ["r²SCAN single point with electric field gradients (10 atoms, 1,960 k-points): 79 s on 4 vCPUs (Intel Xeon).", "r²SCAN single point with electric field gradients on a coarser k-mesh as a check (10 atoms, 968 k-points): 42 s on 4 vCPUs (Intel Xeon).", "r²SCAN single point (10 atoms, 432 k-points): 58 s on 4 vCPUs (Intel Xeon).", "Together these used 12 vCPU-minutes."]}}